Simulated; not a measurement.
{"formula": "PdNpI6", "space_group": "C2/m", "property": "Bader charges", "method": {"name": "r²SCAN+rVV10, with Bader's analysis of the density", "program": "our DFT code", "known_error": "In our tests on over 100 crystals, our DFT code's and VASP's mean charges of an element differed by 0.01 e in the median, and by about 0.3 e at most, in perchlorates, where our DFT code's match a calculation with all the electrons."}, "notes": ["Sites are numbered by element in the order of the structure's list, and are given only where an element's atoms differ by 0.05 e or more.", "A Bader charge is not an oxidation state: in a salt it's usually smaller, and in an alloy it also counts how the atoms share the space.", "Our own script averages the atoms' charges, and gives any maximum of the density on a bond between two like atoms of a non-metal or metalloid to those atoms.", "The values leave out spin–orbit coupling.", "The remaining notes are on the crystal's structure and ground state.", "A partly filled 5f shell has several states in r²SCAN, and a calculation can end in one that is up to 0.1 eV per atom above the lowest, with another gap and another ranking of the magnetic orders.", "The ground state's moments on neptunium are the spins alone, without the orbital moments that spin–orbit coupling brings. The real moments on neptunium, and their order, may be quite different, or they may vanish.", "r²SCAN puts the filled 5f levels of neptunium too high and the empty ones too low, so the real gap may be much wider than r²SCAN's, as it was by 1.5 to 2 eV in our tests of three dioxides.", "With spin–orbit coupling a gap in r²SCAN+rVV10 is usually too narrow, so it needn't be nearer the real one than the gap without.", "r²SCAN+rVV10 can choose the wrong magnetic order, or give one to a crystal that really has none."], "caution": "The crystal's structure or ground state is in some doubt; see the notes after the results.", "values": {"mean_charges_e": {"Pd": 0.22, "Np": 1.86, "I": -0.35}, "charges_of_unlike_sites_e": {"I1": -0.46, "I2": -0.29}, "mean_basin_volumes_Å3": {"Pd": 19.9, "Np": 21.5, "I": 45.1}}, "structure": {"cell": {"a": 7.513, "b": 12.026, "c": 8.195, "beta": 122.33}, "sites": [["Pd", "2a", 0, 0, 0], ["Np", "2c", 0, 0, 0.5], ["I", "4i", 0.459, 0, 0.733], ["I", "8j", 0.0121, 0.1639, 0.2241]], "relaxed_in": "r²SCAN+rVV10", "starting_structure": "a calculated one from the Alexandria database"}, "ground_state": {"method": "r²SCAN+rVV10", "program": "our DFT code", "energy_above_hull_meV_per_atom": 46, "magnetic_order": "antiferromagnetic"}, "notes_on_the_results": {"notes": ["The remaining notes are on the crystal's structure and ground state.", "Started from a learned potential's guess instead, DFT relaxes the crystal into another form, with space group C2/m and 39.31 Å³ per atom, which is 10 meV per atom lower, and which the energy above the hull doesn't count.", "The ground state's band edges weren't searched for again with spin–orbit coupling, so its gap with that may be too wide."]}, "run_times": {"this_property": ["Our DFT code, r²SCAN+rVV10 single point with Bader charges (16 atoms, 72 k-points, spin-polarised): 2.1 min on 16 vCPUs (Intel Xeon)."]}}